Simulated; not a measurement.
{"material": "amorphous Ga₂₅As₁₃Sb₇Se₅₅", "family": "selector and phase-change alloys", "design": {"base": "Se", "second": "Sb", "second_percent": 7, "third": "Ga", "third_percent": 25, "fourth": "As", "fourth_percent": 13}, "nominal_atomic_percent": {"As": 13.0, "Ga": 25.0, "Sb": 7.0, "Se": 55.0}, "method": "One cell of this glass, which learned potentials quenched from the melt and DFT then relaxed. One cell's values scatter about the glass's. The melts were cooled under a load, which was chosen to bring six trial glasses near their measured densities. So fast a quench leaves more disorder than a real glass has, and the composition may really crystallise or unmix. VASP then calculated the cells in r²SCAN+rVV10 at one k-point, without spin. A cell counts as relaxed if no force is over 0.15 eV/Å. A learned potential proposes how the ions follow a strain or a field, and directions in which it slides are pinned. That can leave one cell's modulus a fifth too high. The moduli are Voigt's averages, an upper bound. Neighbours are counted within 0.4 Å of the sum of their covalent radii but not across four-membered rings, and their means are over the atoms. The mean bond length averages each kind of bond's median. The formation energy is from the elements' crystals and molecules, whose runs had their own cutoff and k-meshes, with no correction. The electrons' responses are plain r²SCAN's. The spectrum is of independent electrons on a finer mesh, with the empty bands raised by HSE06's shift. Tauc's line is fitted where α is 100,000 to 400,000 per cm. The index is at 1550 nm, from that spectrum alone. The index leaves out the defects' absorption, below the Tauc gap or under 0.25 eV in r²SCAN. A nearly gapless cell's index can be a fifth from the others'.", "check_against_measurements": {"summary": "Against measurements on chalcogenide films and glasses, this method's mean error, and its root-mean-square error in a change, were: density 3% low and 4% (32 cases, and 1 with no value); Young's modulus 14% low and 20% (32 cases); index 7% high and 11% (18 cases); dielectric constant κ 4% high and 24% (8 cases, and 2 with no value); Tauc gap 22% low and 29% (27 cases). Over amorphous materials of all sorts, they were 1% high and 2% for 50 bond lengths, and 1% high and 13% for 53 coordination numbers. Between like materials the Tauc gap did no better than predicting no change. There were too few cases to judge dielectric constant κ. No formation energy or thermal conductivity was compared.", "properties": {"density": {"bar": "met", "least_change_taken_as_resolved": "10%"}, "Young's modulus": {"bar": "missed, with an error in a change of 20%, against a bar of 13% and 44% for predicting no change", "least_change_taken_as_resolved": "22%"}, "refractive index": {"bar": "missed, with an error in a change of 11%, against a bar of 3.5% and 22% for predicting no change", "least_change_taken_as_resolved": "13%"}, "mean bond length": {"bar": "missed, with an error in a change of 2.7% among films, against a bar of 2% and 22% for predicting no change", "least_change_taken_as_resolved": "4%"}, "mean coordination number": {"bar": "missed, with an error in a change of 13% (15% among films), against a bar of 10% and 69% for predicting no change", "least_change_taken_as_resolved": "17%"}}, "failed": {"Tauc gap, between like materials": "an error in a change of 29%, against a bar of 9% and 24% for predicting no change"}}, "atoms_in_the_cell": {"As": 13, "Ga": 26, "Sb": 7, "Se": 56}, "density_g_per_cm3": 4.86, "youngs_modulus_gpa": 29.985, "mean_coordination": 2.98, "mean_bond_length_angstrom": 2.479, "formation_energy_ev_per_atom": -0.406, "static_dielectric_constant": 15.287, "refractive_index": 2.844, "tauc_gap_ev": 1.679, "bulk_modulus_gpa": 23.128, "shear_modulus_gpa": 11.677, "electronic_dielectric_constant": 7.794, "hse06_gap_between_levels_at_gamma_ev": 1.576, "failures": [], "structure_from_the_learned_potential": {"cubic_cell_side_angstrom": 13.931, "positions_angstrom": {"As": [[7.901, 9.846, 10.768], [13.804, 1.978, 1.609], [4.07, 10.266, 10.513], [8.084, 1.71, 6.216], [3.259, 12.829, 4.154], [7.12, 1.044, 8.444], [1.734, 3.254, 0.751], [1.71, 6.38, 9.588], [9.604, 11.495, 9.989], [12.589, 3.808, 2.754], [6.054, 1.567, 4.68], [8.864, 7.73, 9.724], [3.124, 12.406, 11.495]], "Ga": [[12.256, 1.655, 5.395], [9.013, 10.096, 6.528], [5.776, 10.941, 0.014], [0.433, 1.56, 11.25], [0.564, 6.999, 1.677], [10.496, 4.045, 7.625], [8.112, 8.087, 3.431], [2.037, 1.816, 5.09], [7.075, 5.774, 1.045], [12.014, 2.258, 0.005], [10.937, 0.217, 2.895], [12.639, 8.707, 12.684], [10.396, 7.182, 5.971], [6.588, 7.001, 12.383], [6.37, 0.131, 12.565], [3.162, 6.148, 5.886], [7.392, 4.502, 8.938], [2.385, 9.146, 7.591], [13.024, 10.455, 6.232], [12.639, 5.145, 12.866], [12.451, 12.608, 13.289], [1.356, 8.666, 4.004], [1.634, 10.348, 0.151], [6.608, 3.143, 13.673], [2.248, 3.398, 8.49], [7.996, 11.225, 3.147]], "Sb": [[3.746, 0.122, 7.716], [5.525, 13.064, 5.652], [9.399, 1.443, 9.901], [7.163, 0.628, 2.302], [11.818, 10.412, 1.929], [13.62, 11.104, 9.489], [5.759, 4.895, 4.286]], "Se": [[12.883, 13.465, 11.153], [0.944, 1.478, 8.933], [6.158, 10.689, 9.358], [7.584, 12.106, 12.989], [4.652, 0.201, 10.914], [10.727, 0.182, 0.438], [2.384, 8.621, 1.718], [12.827, 13.614, 4.204], [2.207, 1.842, 12.83], [3.708, 2.635, 6.68], [10.994, 9.481, 5.278], [8.891, 9.589, 1.69], [10.651, 2.596, 3.702], [0.233, 10.701, 4.154], [6.644, 6.682, 9.914], [8.918, 12.082, 7.748], [2.951, 4.527, 10.466], [11.877, 5.878, 7.206], [0.964, 9.26, 12.099], [7.856, 3.607, 1.738], [5.07, 8.812, 13.033], [2.913, 11.289, 8.539], [0.012, 8.815, 7.786], [11.101, 10.599, 13.181], [3.213, 4.948, 3.806], [0.088, 12.005, 1.086], [9.152, 13.063, 4.12], [1.291, 5.396, 7.326], [8.643, 6.763, 13.484], [5.253, 5.12, 13.355], [12.316, 7.961, 1.091], [3.494, 12.006, 13.873], [5.983, 7.155, 2.693], [0.13, 3.224, 5.174], [5.82, 2.836, 9.364], [5.413, 5.959, 6.615], [11.984, 6.841, 11.38], [3.6, 7.683, 9.043], [1.761, 13.444, 6.044], [11.412, 1.858, 7.643], [12.734, 12.439, 7.48], [0.161, 6.611, 3.974], [8.408, 7.882, 7.376], [8.13, 1.779, 12.299], [5.212, 1.284, 0.481], [5.881, 12.064, 2.344], [8.243, 4.123, 6.563], [3.117, 1.061, 3.112], [9.508, 6.284, 3.981], [7.185, 9.808, 4.965], [9.582, 4.084, 9.954], [11.074, 4.422, 0.68], [11.263, 9.796, 9.723], [12.426, 2.987, 11.663], [0.992, 5.488, 13.716], [3.284, 8.595, 5.424]]}}, "structure_relaxed_by_dft": {"cubic_cell_side_angstrom": 14.017, "positions_angstrom": {"As": [[7.989, 9.893, 10.886], [13.869, 2.017, 1.686], [4.125, 10.308, 10.585], [8.132, 1.745, 6.277], [3.375, 12.872, 4.202], [7.156, 1.063, 8.531], [1.719, 3.271, 0.76], [1.745, 6.447, 9.608], [9.693, 11.538, 10.046], [12.632, 3.873, 2.791], [6.085, 1.606, 4.745], [8.964, 7.773, 9.801], [3.171, 12.474, 11.544]], "Ga": [[12.296, 1.654, 5.425], [9.097, 10.195, 6.563], [5.756, 11.005, 13.987], [0.425, 1.546, 11.318], [0.567, 7.063, 1.689], [10.549, 4.081, 7.665], [8.158, 8.157, 3.477], [2.009, 1.77, 5.125], [7.136, 5.843, 1.033], [12.09, 2.248, 0.037], [11.013, 0.208, 2.896], [12.722, 8.715, 12.784], [10.413, 7.248, 6.049], [6.613, 7.028, 12.439], [6.417, 0.129, 12.675], [3.187, 6.187, 5.906], [7.429, 4.536, 9.031], [2.459, 9.233, 7.631], [13.149, 10.521, 6.247], [12.72, 5.157, 12.962], [12.529, 12.649, 13.339], [1.377, 8.731, 4.025], [1.6, 10.432, 0.149], [6.661, 3.169, 13.773], [2.229, 3.424, 8.507], [8.025, 11.308, 3.163]], "Sb": [[3.768, 0.174, 7.758], [5.618, 13.198, 5.739], [9.451, 1.495, 9.971], [7.217, 0.681, 2.391], [11.798, 10.428, 1.897], [13.669, 11.128, 9.54], [5.817, 4.954, 4.284]], "Se": [[12.947, 13.545, 11.208], [0.886, 1.527, 8.983], [6.242, 10.712, 9.464], [7.595, 12.147, 13.059], [4.713, 0.187, 11.003], [10.796, 0.16, 0.435], [2.37, 8.703, 1.715], [12.855, 13.675, 4.262], [2.182, 1.832, 12.935], [3.69, 2.648, 6.688], [11.082, 9.541, 5.33], [8.94, 9.656, 1.706], [10.715, 2.599, 3.709], [0.273, 10.778, 4.176], [6.709, 6.753, 9.959], [8.994, 12.17, 7.813], [2.939, 4.555, 10.485], [11.916, 5.934, 7.256], [0.955, 9.291, 12.195], [7.941, 3.675, 1.718], [5.09, 8.86, 13.071], [3.062, 11.366, 8.561], [0.069, 8.9, 7.836], [11.161, 10.624, 13.219], [3.25, 4.994, 3.823], [0.049, 12.071, 1.081], [9.198, 13.159, 4.115], [1.29, 5.455, 7.365], [8.693, 6.811, 13.512], [5.292, 5.151, 13.435], [12.362, 7.976, 1.112], [3.496, 12.067, 13.937], [6.039, 7.236, 2.678], [0.109, 3.201, 5.229], [5.85, 2.852, 9.416], [5.439, 5.959, 6.618], [12.071, 6.856, 11.462], [3.661, 7.697, 9.024], [1.829, 13.463, 6.08], [11.43, 1.874, 7.679], [12.846, 12.492, 7.531], [0.188, 6.656, 3.985], [8.441, 8.004, 7.454], [8.168, 1.788, 12.36], [5.278, 1.301, 0.513], [5.937, 12.194, 2.335], [8.281, 4.158, 6.644], [3.113, 1.009, 3.145], [9.529, 6.339, 4.052], [7.245, 9.901, 5.004], [9.642, 4.123, 10.03], [11.15, 4.44, 0.704], [11.314, 9.797, 9.711], [12.508, 2.976, 11.778], [0.987, 5.52, 13.81], [3.316, 8.642, 5.444]]}}, "run_times": ["melt and quench on a learned NEP in LAMMPS, and an anneal on PET-MAD-S 1.6, 6 runs (98 to 102 atoms): 1,111 to 1,185 s each on 4 vCPUs (AMD EPYC).", "r²SCAN+rVV10 relaxation in VASP, 6 runs (98 to 102 atoms): 462 to 1,043 s each on 16 vCPUs (AMD EPYC, Intel Xeon).", "r²SCAN response to a field in VASP, with no result: 143 s on 16 vCPUs (AMD EPYC).", "r²SCAN+rVV10 elastic constants in VASP, 6 runs (98 to 102 atoms): 813 to 1,466 s each on 16 vCPUs (AMD EPYC, Intel Xeon).", "HSE06 levels in VASP, 4 runs (98 to 102 atoms): 184 to 199 s each on 16 vCPUs (AMD EPYC).", "r²SCAN optical spectrum in VASP, 4 runs (98 to 102 atoms): 494 to 749 s each on 16 vCPUs (AMD EPYC).", "r²SCAN response to a field in VASP, 3 runs (98 to 102 atoms): 1,745 to 3,174 s each on 16 vCPUs (AMD EPYC).", "r²SCAN+rVV10 force constants in VASP, 3 runs (98 to 102 atoms): 468 to 591 s each on 16 vCPUs (AMD EPYC, Intel Xeon)."]}